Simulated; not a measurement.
{"film": "amorphous Ga–Zn oxide (Ga:Zn = 1:1)", "defect": "two H in an oxygen vacancy", "method": "Plane-wave PAW DFT in VASP 6.6.1, with the potentials In_d, Ga_d_GW, Zn, O and H, at 450 eV, in a periodic amorphous cell of about 72 metal atoms, made self-consistent at the one k-point (¼, ¼, ¼). Each run begins with a rough one in PBEsol, which in a charged cell gives a BRMIX warning, as it starts from neutral atoms. Every run is a single point at a structure that r²SCAN relaxed in our DFT code, in a cell that a learned potential had quenched. A defect's structure is a minimum from a search about one site. It needn't be the lowest there, nor its charge the stable one. The cell has one defect for about 100 O, and a uniform background cancels any charge. Its O are matched to the perfect film's by the least movement, which also names any vacant site, and a distance from the defect is from the nearest of that site and its H. r²SCAN and LAK are meta-GGAs, and HSE06 is a screened hybrid. A quadrupole coupling, as NMR sees it, is C_Q = eQV_zz/h, where V_zz is the largest principal value in size of the electric field gradient at the nucleus, with the atoms at rest and no spin. η is that tensor's asymmetry, from 0 to 1, and near 1 the sign of C_Q means little. Q is 2.85783 for ²H, −25.58 for ¹⁷O, 772 for ¹¹⁵In, 107 for ⁷¹Ga and 122 for ⁶⁷Zn, in mb (Pyykkö, Mol. Phys. 116, 1328, 2018), the last good to 8%. The cores are frozen, so their polarisation is left out. The atoms described are any H, any hydroxyl's O, the nearest metal to any H on metal and, where electrons are trapped, the nearby metal or pair of metals whose spheres gain most s electrons in r²SCAN. Beside an H, those must also match the metals that hold the electrons in our DFT code. If that leaves no O or no metal, the most changed one is added, which is that within 4 Å whose 1s level the defect moves most, up or down. In, Ga and Zn count as bonded to O within 2.65, 2.35 and 2.5 Å, and to H within 2.45, 2.2 and 2.25, and H to O within 1.3.", "film's_making": "The film is modelled by 8 cubic, periodic and stoichiometric cells of 162 atoms, with no surface and no hydrogen of their own. A learned potential cooled each from a melt, at 10 K/ps from 1,900 to 700 K, at no pressure. r²SCAN relaxed the cells to zero pressure, though a cube keeps a shear stress of about 1 GPa, and aged them: it put a vacancy (neutral, and +2) or a proton at each O, or a hydride beside each metal atom, relaxed, undid that and relaxed again, and kept any form that was over 0.04 eV lower with no O–O or metal–metal bond. A wider search can still find lower ones. A sputtered or ALD film isn't made so, and its structure may differ.", "known_errors": "Against PySCF's r²SCAN with all electrons in 11 small molecules, the gradients at In, Ga and Zn were on average 10 to 12% too small with the usual potentials, and 2 to 4% with semicore ones, which free the next s and p shells. With either they were about 4% too small at O, and 3% too large at H. In four cells of amorphous InGaZnO₄, semicore potentials raised In's by 10%, Ga's by 9% and Zn's by 4%. No value here is corrected for that. In five defects' cells with the usual potentials, a cutoff of 600 eV or four k-points moved an element's in r²SCAN by under 1% on average. No larger cell was tried, and no second code has repeated a film.", "lab_check": "Against seven measured couplings of Zn, Ga and O in crystalline oxides and hydroxides, r²SCAN's median miss was 20%, which misses our bar of 15%, LAK's 20% and HSE06's 18%. r²SCAN's were 20 to 26% too small at three Ga, 43% at the one Zn, and up to 17% too large at three O. With semicore potentials, which we tried afterwards, its median miss was 18%. We found none at In or H, or in a film.", "series": "Quadrupole couplings: pairs of H in oxygen vacancies in amorphous Ga–Zn oxide (Ga:Zn = 1:1)", "cell": {"name": "cell 1, site 138", "atoms_with_no_defect": "Ga36 Zn36 O90", "side_Å": 12.61, "film's_density_g/cm³": 5.17}, "charge": "0", "hydrogen_is": "two H on metals", "metals_about_the_vacant_site_in_the_perfect_film": "Ga2Zn2", "atoms_within_4_Å_of_the_defect_or_described_below,_by_their_numbers_in_this_cell,_xyz_in_Å": "the vacant site: 0.07 0.09 -0.51; H 161: 0.00 0.00 0.00; H 162: 1.20 -1.39 -1.91; Zn 63: -0.23 -1.73 -2.42; Ga 13: -1.47 0.53 0.54; Zn 65: 0.50 -1.00 1.44; O 136: -1.25 -0.38 2.17; O 98: 3.50 -0.33 -1.83; Ga 1: 3.69 -1.93 -2.79; O 75: 2.48 -2.48 -4.06; O 123: 1.97 2.05 -0.49; O 99: 2.15 -0.03 1.90; O 117: -2.82 0.16 -0.55; O 74: -1.24 -2.62 -1.01; O 100: -1.39 2.29 1.10; Zn 39: 2.97 0.32 0.12; O 80: 3.49 -3.35 -1.63; Ga 23: 1.06 2.57 -1.98; Zn 37: 2.86 -2.93 0.18; O 114: -1.07 -0.50 -3.83; O 87: -0.74 2.66 -2.10; O 135: 1.05 -2.83 1.07; O 73: -0.53 -3.46 -3.66; Zn 64: 3.13 0.89 -3.35; Ga 12: 1.03 -3.51 -4.57; Zn 43: -0.21 -3.95 -0.10; O 126: 1.22 1.63 -3.68; Zn 57: 2.39 -4.84 -2.40; Zn 70: -1.68 3.37 -0.54; Ga 14: -0.06 0.75 -4.75; O 97: 0.98 -5.26 -1.10", "nuclei": [{"nucleus": "²H of atom 161", "is": "an H on metal", "neighbours_(and_how_many_O_each_metal_has)": "Ga at 1.65 Å (3 O), Zn at 1.83 Å (3 O); nearest O at 2.53 and 2.87 Å", "C_Q_MHz": {"r²SCAN": 0.047, "LAK": 0.049, "HSE06": 0.048}, "η": {"r²SCAN": 0.79, "LAK": 0.77, "HSE06": 0.81}}, {"nucleus": "²H of atom 162", "is": "an H on metal", "neighbours_(and_how_many_O_each_metal_has)": "Zn at 1.56 Å (3 O); nearest O at 2.53 and 2.73 Å", "C_Q_MHz": {"r²SCAN": 0.069, "LAK": 0.072, "HSE06": 0.07}, "η": {"r²SCAN": 0.04, "LAK": 0.04, "HSE06": 0.03}}, {"nucleus": "¹⁷O of atom 117", "is": "the most changed O within 4 Å", "neighbours_(and_how_many_O_each_metal_has)": "Ga at 1.77 Å (3 O), Ga at 1.80 Å (4 O)", "from_the_defect_Å": 2.88, "in_the_perfect_film": "Ga at 1.81 Å (4 O), Ga at 1.84 Å (4 O), Zn at 2.16 Å (4 O)", "moved_from_there_Å": 0.37, "in_the_perfect_film_in_r²SCAN": {"C_Q_MHz": 4.68, "η": 0.61}, "C_Q_MHz": {"r²SCAN": -5.17, "LAK": -4.77, "HSE06": -5.44}, "η": {"r²SCAN": 0.74, "LAK": 0.73, "HSE06": 0.74}}, {"nucleus": "⁷¹Ga of atom 13", "is": "the nearest metal to an H on metal", "neighbours": "O at 1.77, 1.84 and 1.88 Å; H at 1.65 Å; nearest metal Zn at 2.66 Å", "from_the_defect_Å": 1.65, "in_the_perfect_film": "O at 1.81, 1.81, 1.84 and 1.96 Å; nearest metal Zn at 2.79 Å", "moved_from_there_Å": 0.13, "in_the_perfect_film_in_r²SCAN": {"C_Q_MHz": 24.6, "η": 0.72}, "C_Q_MHz": {"r²SCAN": -19.7, "LAK": -19.7, "HSE06": -20.9}, "η": {"r²SCAN": 0.9, "LAK": 0.9, "HSE06": 0.89}}, {"nucleus": "⁶⁷Zn of atom 63", "is": "the nearest metal to an H on metal", "neighbours": "O at 1.95, 2.05 and 2.15 Å; H at 1.56 Å; nearest metal Ga at 3.05 Å", "from_the_defect_Å": 1.56, "in_the_perfect_film": "O at 1.92, 1.96, 2.00 and 2.16 Å; nearest metal Ga at 2.84 Å", "moved_from_there_Å": 1.31, "in_the_perfect_film_in_r²SCAN": {"C_Q_MHz": 26.1, "η": 0.43}, "C_Q_MHz": {"r²SCAN": 30.6, "LAK": 31.0, "HSE06": 31.5}, "η": {"r²SCAN": 0.77, "LAK": 0.76, "HSE06": 0.79}}], "other_atoms_within_4_Å": {"columns": "the atom (and its neighbours), its distance from the defect in Å, C_Q in MHz in the perfect film in r²SCAN, the same here in r²SCAN, LAK and HSE06, and η here in r²SCAN", "rows": ["Zn 65 (3 O and 1 H, was 4 O) 1.83 29.2 24.8 25.2 25.0 0.28", "O 136 (Ga2Zn) 2.53 5.73 4.61 4.31 4.78 0.66", "O 98 (Ga2Zn2) 2.53 -3.47 -3.50 -3.37 -3.60 0.69", "Ga 1 (4 O) 2.70 7.3 11.8 11.9 12.2 0.59", "O 75 (Ga2Zn) 2.73 -5.05 -5.10 -4.85 -5.28 0.74", "O 123 (Ga2Zn) 2.73 6.08 6.22 5.85 6.41 0.53", "O 99 (Zn4) 2.87 1.50 1.33 1.28 -1.36 0.97", "O 74 (GaZn2) 2.88 5.72 4.49 4.18 4.62 0.50", "O 100 (Ga2Zn) 2.89 4.98 5.16 4.70 5.42 0.73", "Zn 39 (5 O) 2.98 15.8 -15.5 -15.9 -16.2 0.84", "O 80 (GaZn3) 3.03 1.84 1.95 1.87 1.98 0.68", "Ga 23 (4 O) 3.05 -19.9 -25.7 -25.7 -26.8 0.18", "Zn 37 (4 O) 3.09 15.5 15.3 15.7 15.7 0.50", "O 114 (Ga2Zn) 3.10 6.06 6.28 5.83 6.50 0.74", "O 87 (GaZn2) 3.14 -4.60 4.03 3.79 4.13 0.39", "O 135 (GaZn3) 3.20 -1.87 1.85 1.84 1.91 0.82", "O 73 (Ga2Zn, was Ga2) 3.22 -4.97 5.26 4.88 5.48 0.77", "Zn 64 (5 O) 3.31 13.8 -13.6 -13.8 -14.0 0.30", "Ga 12 (4 O) 3.41 -20.7 19.4 19.3 20.0 0.51", "Zn 43 (4 O) 3.44 14.6 -17.0 -17.1 -17.7 0.71", "O 126 (Ga3Zn, was Ga2Zn) 3.50 -5.19 -4.17 -3.98 -4.33 0.24", "Zn 57 (4 O) 3.68 -17.2 14.5 14.8 14.8 0.93", "Zn 70 (4 O) 3.72 -18.1 -13.2 -13.2 -13.6 0.56", "Ga 14 (4 O) 3.77 20.2 14.0 14.0 14.6 0.86", "O 97 (GaZn3) 3.97 -2.43 -2.73 -2.61 -2.82 0.93"]}, "run_times": ["r²SCAN ground state, with core levels and field gradients, in VASP, 2 runs (162 to 163 atoms): 499 to 800 s each on 16 vCPUs (AMD EPYC, Intel Xeon).", "LAK ground state, with core levels and field gradients, in VASP (163 atoms): 479 s on 16 vCPUs (Intel Xeon).", "HSE06 ground state, with core levels and field gradients, in VASP (163 atoms): 3,682 s on 16 vCPUs (AMD EPYC)."]}